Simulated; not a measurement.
{"formula": "Nb3AlB4", "space_group": "Pmmm", "property": "plasma frequency and Fermi velocity", "method": {"name": "r²SCAN", "program": "The DFT code and BoltzTraP2 26.3.1", "known_error": "In our tests on 28 metals, its plasma frequencies missed the measured ones by 13% in the median and were mostly too high, most of all in the magnets Fe and FeSn, at 1.7 and 2.6 times the measured."}, "notes": ["BoltzTraP2 interpolated the bands from 408 irreducible k-points. The sums over the Fermi surface are at 300 K, without spin–orbit coupling. The plasma frequency is Drude's, unscreened. All electrons are taken to have one mean free path λ, which isn't calculated. Correlations that make electrons heavier are left out."], "values": {"plasma_frequency_eV": 4.53, "rms_fermi_velocity_1e5_m_per_s": 4.07, "resistivity_times_mean_free_path_1e-16_ohm_m2": 11.2, "lowest_plasma_frequency_eV": 2.93, "highest_plasma_frequency_eV": 5.17, "resistivity_times_mean_free_path_along_best_axis_1e-16_ohm_m2": 8.42, "resistivity_times_mean_free_path_along_worst_axis_1e-16_ohm_m2": 25.3}, "structure": {"cell": {"a": 3.112, "b": 3.299, "c": 8.56}, "sites": [["Nb", "1a", 0, 0, 0], ["Nb", "2s", 0.5, 0, 0.3051], ["Al", "1g", 0, 0.5, 0.5], ["B", "2r", 0, 0.5, 0.215], ["B", "2t", 0.5, 0.5, 0.1079]], "relaxed_in": "r²SCAN", "starting_structure": "a calculated one from the Open Quantum Materials Database"}, "ground_state": {"method": "r²SCAN", "program": "dft", "energy_above_hull_meV_per_atom": 70, "magnetic_order": "none"}, "notes_on_the_results": {"notes": ["The plasma frequency is 5.17 eV along b, 5.13 along a and 2.93 along c, with a root mean square of 4.53. On their own k-mesh, these sums have 0.52 states per eV and atom at the Fermi level.", "The resistivity times λ is 8.42 × 10⁻¹⁶ Ω m² along b, 9.22 along a and 25.3 along c, with a harmonic mean of 11.2."]}, "run_times": {"this_property": ["r²SCAN single point with band energies (8 atoms, 528 k-points, bands at 150 k-points): 13 s on 4 vCPUs (Intel Xeon).", "r²SCAN single point with band energies, 2 runs (8 atoms, 528 k-points): 6 s (bands at 408 k-points) and 6 s (bands at 320 k-points) on 16 vCPUs.", "BoltzTraP2, band interpolation and Boltzmann transport, 2 runs (8 atoms, 4 bands): 6 s (408 irreducible k-points) and 8 s (150 irreducible k-points) on 4 vCPUs (Intel Xeon).", "Together these used 5.0 vCPU-minutes."]}}